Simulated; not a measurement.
{"material": "amorphous Hf₅₃Zr₄₇ oxide", "family": "optical oxide films and glasses", "design": {"base": "Hf", "second": "Zr", "second_percent": 47, "third": null, "third_percent": 0, "fourth": null, "fourth_percent": 0}, "nominal_atomic_percent": {"Hf": 17.67, "O": 66.67, "Zr": 15.67}, "method": "One cell of this glass, which learned potentials quenched from the melt and DFT then relaxed. One cell's values scatter about the glass's. Springs kept the hot anions from pairing. So fast a quench leaves more disorder than a real glass has, and the composition may really crystallise or unmix. VASP then calculated the cells in r²SCAN+rVV10 at one k-point, without spin. A cell counts as relaxed if no force is over 0.15 eV/Å. A learned potential proposes how the ions follow a strain or a field, and directions in which it slides are pinned. That can leave one cell's modulus a fifth too high. The moduli are Voigt's averages, an upper bound. Neighbours are counted within 1.32 times the cation's usual distance to its three nearest anions, and their means are over the cations. The mean bond length averages each kind of bond's median. The formation energy is from the elements' crystals and molecules, whose runs had their own cutoff and k-meshes, with no correction. The electrons' responses are plain r²SCAN's. The spectrum is of independent electrons on a finer mesh, with the empty bands raised by HSE06's shift. Tauc's line is fitted where α is 30,000 to 200,000 per cm, and no gap is given where it ends well below the cells' lowest transitions. The index is at 633 nm, from ε∞ in a finite field, with that spectrum's dispersion.", "check_against_measurements": {"summary": "Against measurements on dense films and bulk glasses of oxides and oxynitrides, this method's mean error, and its root-mean-square error in a change, were: density 1% low and 5% (45 cases); Young's modulus 18% low and 21% (29 cases); index 1% high and 3% (34 cases); dielectric constant κ 3% low and 37% (76 cases); Tauc gap 13% low and 23% (31 cases, and 1 with no value). Over amorphous materials of all sorts, they were 1% high and 2% for 50 bond lengths, and 1% high and 13% for 53 coordination numbers. No formation energy or thermal conductivity was compared.", "properties": {"density": {"bar": "met", "least_change_taken_as_resolved": "12%"}, "Young's modulus": {"bar": "missed, with an error in a change of 21% (23% among films), against a bar of 11% and 64% for predicting no change", "least_change_taken_as_resolved": "26%"}, "refractive index": {"bar": "missed, with an error in a change of 4.1% among films, against a bar of 3.5% and 19% for predicting no change", "least_change_taken_as_resolved": "7%"}, "dielectric constant κ": {"bar": "missed, with an error in a change of 37% (45% among films), against a bar of 15% and 90% for predicting no change", "least_change_taken_as_resolved": "57%"}, "Tauc gap": {"bar": "missed, with an error in a change of 23%, against a bar of 9% and 39% for predicting no change", "least_change_taken_as_resolved": "26%"}, "mean bond length": {"bar": "missed, with an error in a change of 2.7% among films, against a bar of 2% and 22% for predicting no change", "least_change_taken_as_resolved": "4%"}, "mean coordination number": {"bar": "missed, with an error in a change of 13% (15% among films), against a bar of 10% and 69% for predicting no change", "least_change_taken_as_resolved": "17%"}}}, "known_limit": "In the comparison with measurements, five of nine films with much La or Zr had a calculated κ of 1.6 to 1.8 times the measured one, though two of LaLuO₃ had a third too little. So a rise in κ that comes from adding either may not be real.", "atoms_in_the_cell": {"Hf": 18, "O": 68, "Zr": 16}, "density_g_per_cm3": 7.646, "youngs_modulus_gpa": 148.413, "mean_coordination": 6.618, "mean_bond_length_angstrom": 2.115, "formation_energy_ev_per_atom": -3.699, "static_dielectric_constant": 21.837, "refractive_index": 2.147, "tauc_gap_ev": 5.182, "bulk_modulus_gpa": 142.36, "shear_modulus_gpa": 55.952, "electronic_dielectric_constant": 4.464, "hse06_gap_between_levels_at_gamma_ev": 4.937, "failures": [], "structure_from_the_learned_potential": {"cubic_cell_side_angstrom": 10.807, "positions_angstrom": {"Hf": [[1.367, 7.325, 4.506], [1.171, 3.607, 2.952], [2.08, 10.131, 6.452], [4.952, 2.893, 2.84], [10.168, 5.855, 1.361], [6.928, 6.208, 2.552], [2.264, 0.096, 3.508], [3.472, 7.548, 7.692], [2.39, 5.747, 10.291], [8.74, 7.754, 5.305], [7.806, 6.994, 9.905], [4.545, 8.239, 4.166], [9.485, 10.526, 8.095], [6.686, 1.791, 8.464], [8.81, 4.422, 8.218], [7.547, 10.182, 10.585], [2.048, 10.649, 9.558], [8.357, 2.718, 2.465]], "O": [[0.111, 3.024, 4.715], [3.046, 6.981, 0.995], [4.04, 1.035, 2.635], [0.82, 1.17, 10.541], [3.404, 9.723, 0.278], [7.755, 1.127, 1.286], [1.523, 1.756, 2.651], [4.928, 8.232, 6.351], [5.643, 1.114, 6.71], [0.846, 9.435, 4.692], [5.194, 3.545, 4.883], [3.568, 10.157, 5.102], [9.957, 4.395, 2.746], [0.496, 7.188, 2.602], [6.568, 1.707, 3.371], [7.463, 10.644, 7.999], [8.715, 9.679, 1.363], [3.239, 9.584, 8.138], [10.068, 2.786, 8.592], [8.313, 3.344, 4.446], [1.6, 3.976, 9.243], [2.058, 8.057, 6.337], [8.959, 8.762, 9.462], [5.155, 2.73, 0.844], [3.232, 3.886, 3.25], [4.074, 7.094, 9.549], [6.755, 4.206, 2.3], [0.545, 6.884, 0.021], [1.741, 6.72, 8.576], [6.034, 0.642, 9.99], [10.473, 6.84, 5.482], [3.848, 4.418, 10.08], [2.544, 3.469, 6.606], [6.894, 5.61, 8.66], [8.829, 9.208, 3.94], [7.301, 8.114, 6.704], [3.413, 1.353, 9.956], [5.968, 9.955, 1.319], [9.521, 9.314, 6.422], [1.179, 4.541, 1.033], [5.413, 7.586, 2.368], [5.177, 3.108, 8.505], [9.421, 6.44, 8.633], [9.542, 4.731, 10.504], [9.999, 2.437, 1.266], [0.791, 9.293, 10.512], [6.451, 8.477, 9.999], [4.296, 5.724, 6.872], [9.331, 0.886, 3.204], [1.935, 1.208, 7.843], [6.07, 6.543, 4.529], [8.59, 6.366, 3.671], [6.124, 9.523, 4.276], [3.323, 6.635, 4.507], [6.135, 6.092, 0.381], [0.843, 10.173, 2.159], [7.716, 0.389, 5.248], [9.975, 1.036, 6.663], [7.477, 3.217, 9.698], [9.179, 0.465, 9.975], [2.889, 8.831, 3.024], [8.413, 6.809, 1.058], [8.14, 5.603, 6.214], [1.31, 5.176, 4.472], [1.329, 0.882, 5.248], [7.688, 2.996, 7.107], [10.331, 4.363, 6.795], [0.609, 9.721, 8.133]], "Zr": [[0.089, 3.135, 10.354], [6.842, 2.316, 5.389], [10.177, 0.394, 1.113], [0.561, 2.584, 6.642], [4.818, 8.046, 0.448], [5.842, 4.264, 10.295], [3.404, 4.697, 5.222], [6.287, 10.018, 6.291], [0.061, 7.815, 9.045], [1.589, 8.401, 1.369], [4.642, 0.667, 0.655], [7.48, 10.496, 2.947], [9.764, 4.843, 4.897], [10.01, 10.718, 4.915], [6.276, 6.357, 6.547], [3.186, 2.887, 8.592]]}}, "structure_relaxed_by_dft": {"cubic_cell_side_angstrom": 10.775, "positions_angstrom": {"Hf": [[1.375, 7.317, 4.488], [1.165, 3.586, 2.934], [2.077, 10.105, 6.438], [4.937, 2.879, 2.839], [10.119, 5.877, 1.393], [6.905, 6.195, 2.534], [2.26, 0.095, 3.503], [3.455, 7.517, 7.678], [2.367, 5.715, 10.276], [8.694, 7.718, 5.285], [7.79, 6.984, 9.849], [4.534, 8.213, 4.165], [9.459, 10.494, 8.063], [6.678, 1.794, 8.447], [8.797, 4.416, 8.194], [7.521, 10.153, 10.548], [2.046, 10.619, 9.532], [8.329, 2.706, 2.446]], "O": [[0.121, 3.006, 4.69], [3.031, 6.946, 1.006], [4.03, 1.028, 2.646], [0.824, 1.181, 10.498], [3.369, 9.684, 0.289], [7.695, 1.123, 1.27], [1.513, 1.735, 2.612], [4.917, 8.188, 6.345], [5.625, 1.123, 6.702], [0.855, 9.419, 4.694], [5.19, 3.554, 4.866], [3.583, 10.104, 5.096], [9.923, 4.362, 2.718], [0.488, 7.179, 2.596], [6.55, 1.698, 3.367], [7.435, 10.609, 7.988], [8.697, 9.65, 1.35], [3.242, 9.546, 8.124], [10.029, 2.769, 8.557], [8.289, 3.345, 4.424], [1.584, 3.965, 9.199], [2.043, 8.022, 6.326], [8.933, 8.737, 9.422], [5.133, 2.714, 0.85], [3.212, 3.856, 3.239], [4.061, 7.053, 9.525], [6.731, 4.194, 2.27], [0.53, 6.877, 0.025], [1.732, 6.686, 8.557], [6.008, 0.645, 9.961], [10.441, 6.836, 5.448], [3.825, 4.392, 10.069], [2.537, 3.446, 6.589], [6.872, 5.589, 8.63], [8.807, 9.176, 3.918], [7.284, 8.086, 6.724], [3.402, 1.353, 9.941], [5.942, 9.903, 1.314], [9.486, 9.275, 6.399], [1.162, 4.539, 1.021], [5.383, 7.56, 2.37], [5.175, 3.11, 8.505], [9.394, 6.434, 8.574], [9.502, 4.743, 10.461], [9.953, 2.419, 1.244], [0.755, 9.294, 10.482], [6.426, 8.455, 9.95], [4.275, 5.694, 6.864], [9.29, 0.887, 3.185], [1.941, 1.186, 7.814], [6.105, 6.552, 4.518], [8.604, 6.344, 3.605], [6.124, 9.478, 4.275], [3.328, 6.605, 4.502], [6.105, 6.091, 0.385], [0.838, 10.132, 2.168], [7.697, 0.388, 5.25], [9.953, 1.028, 6.635], [7.472, 3.21, 9.687], [9.148, 0.471, 9.938], [2.856, 8.782, 3.044], [8.373, 6.815, 1.041], [8.127, 5.611, 6.17], [1.295, 5.168, 4.446], [1.358, 0.885, 5.227], [7.667, 3.011, 7.089], [10.311, 4.363, 6.772], [0.612, 9.693, 8.098]], "Zr": [[0.072, 3.141, 10.325], [6.835, 2.311, 5.377], [10.167, 0.382, 1.097], [0.568, 2.575, 6.625], [4.809, 7.998, 0.447], [5.827, 4.243, 10.286], [3.392, 4.672, 5.211], [6.25, 9.98, 6.294], [0.068, 7.793, 9.001], [1.586, 8.384, 1.348], [4.626, 0.654, 0.663], [7.453, 10.462, 2.932], [9.748, 4.832, 4.87], [9.967, 10.684, 4.887], [6.257, 6.331, 6.551], [3.182, 2.882, 8.575]]}}, "run_times": ["melt and quench on the learned potential PET-MAD-S 1.6 (with VASP's single points, to correct its pressure), 4 runs (102 atoms): 6,492 to 8,487 s each on 4 vCPUs (AMD EPYC, Intel Xeon).", "r²SCAN+rVV10 relaxation in VASP, 6 runs (102 atoms): 265 to 737 s each on 16 vCPUs (AMD EPYC, Intel Xeon).", "r²SCAN response to a field in VASP, 4 runs (102 atoms): 1,062 to 2,627 s each on 16 vCPUs (AMD EPYC, Intel Xeon).", "r²SCAN+rVV10 force constants in VASP, 4 runs (102 atoms): 461 to 598 s each on 16 vCPUs (Intel Xeon).", "r²SCAN+rVV10 elastic constants in VASP, 6 runs (102 atoms): 840 to 8,031 s each on 16 vCPUs (AMD EPYC, Intel Xeon).", "HSE06 levels in VASP, 4 runs (102 atoms): 199 to 221 s each on 16 vCPUs (AMD EPYC).", "r²SCAN optical spectrum in VASP, 4 runs (102 atoms): 927 to 1,144 s each on 16 vCPUs (AMD EPYC).", "melt and quench on the learned potential PET-MAD-S 1.6, 2 runs (102 atoms): 3,666 to 9,513 s each on 4 vCPUs (AMD EPYC, Intel Xeon)."]}